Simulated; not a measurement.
{"formula": "BaCuScSe3", "space_group": "Cmcm", "property": "surface energy and band edges", "of": {"face": "(1 3 0)", "termination": "Cu, with Ba at 0.48 Å beneath it as cut"}, "method": {"name": "r²SCAN on a slab, with HSE06 for the band edges that are marked so", "program": "dft", "known_error": "In our tests on ten faces, ionisation energies were on average 0.4 eV off in HSE06 and 0.8 in r²SCAN, and up to 1.1 and 1.7 too low (MgO), and seven faces' affinities 0.3 and 0.4 eV off on average, and up to 0.9 and 1.2; the surface energy is untested."}, "notes": ["The cut breaks 6.3 Ba–Se (3.25 to 3.34 Å), 4.2 Sc–Se (2.77 Å) and 2.1 Cu–Se (2.45 Å) bonds per nm², besides 4.2 Cu–Sc (3.30 Å) contacts, for the two new faces together.", "The slab is bare and stoichiometric. A learned potential (PET-OMat) chose its cut and starting positions, from which r²SCAN relaxed it, with its middle held. A reconstruction may have been missed.", "The remaining notes are on the crystal's structure and ground state.", "r²SCAN puts Cu's and Ag's filled d levels too high, so such a compound's gap is typically 0.6 to 1.1 eV too narrow, and can close."], "structure": {"cell": {"a": 4.061, "b": 13.928, "c": 10.247}, "sites": [["Ba", "4c", 0, 0.2525, 0.25], ["Cu", "4c", 0, 0.5329, 0.25], ["Sc", "4a", 0, 0, 0], ["Se", "4c", 0, 0.9345, 0.25], ["Se", "8f", 0, 0.3709, 0.5532]], "relaxed_in": "r²SCAN", "starting_structure": "a calculated one, made by putting other elements into a structure from the Materials Project or the Crystallography Open Database and relaxing it with the learned potential PET-OMat", "slab": {"atoms": 72, "thickness_A": 18.3, "surface_cell": {"a": 9.25, "b": 10.25, "gamma": 90.0}}}, "values": {"surface_energy_J_per_m2": 0.41, "ionisation_energy_eV": 3.91, "electron_affinity_eV": 3.04, "ionisation_energy_hse06_eV": 4.32, "electron_affinity_hse06_eV": 2.87, "gap_at_face_eV": 0.87, "tensile_surface_stress_averaged_over_directions_N_per_m": 0.8, "outer_atoms_move_out_from_slab_middle_A": {"Cu": -0.51}}, "ground_state": {"method": "r²SCAN", "program": "dft", "energy_above_hull_meV_per_atom": 0, "magnetic_order": "none"}, "run_times": {"this_property": ["The learned potential PET-OMat, first guess at the structure, which DFT may not use (12 atoms): 10 s on 4 vCPUs (AMD EPYC).", "The learned potential PET-OMat, screening and relaxations of candidate slabs, 3 runs (at most 128 atoms): from 43 s (1 face) to 3.8 min (14 faces) on 16 vCPUs, summing to 5.3 min.", "r²SCAN relaxation in a fixed cell, 6 runs (cell with vacuum): from 49 s (48 atoms, 9 k-points, 5 steps) to 1.8 min (108 atoms, 6 k-points, 7 steps) on 16 vCPUs (AMD EPYC), summing to 8.0 min.", "r²SCAN single point, 9 runs: from 21 s (12 atoms, 153 k-points) to 83 s (108 atoms, 9 k-points, cell with vacuum) on 16 vCPUs, summing to 7.3 min.", "r²SCAN single point, 3 runs: from 25 s (12 atoms, 132 k-points) to 49 s (36 atoms, 4 k-points, cell with vacuum) on 4 vCPUs (AMD EPYC), summing to 1.8 min.", "r²SCAN single point with band energies, 3 runs (cell with vacuum): from 2.0 min (60 atoms, 14 k-points, bands at 21 k-points) to 3.1 min (108 atoms, 9 k-points, bands at 12 k-points) on 16 vCPUs (AMD EPYC), summing to 7.3 min.", "r²SCAN single point with band energies, 2 runs (12 atoms, bands at 1 k-point): 13 s (81 k-points) and 15 s (96 k-points) on 4 vCPUs (AMD EPYC).", "HSE06 single point with band energies (12 atoms, 81 k-points, bands at 1 k-point): 40 s on 16 vCPUs (Intel Xeon).", "HSE06 single point, 3 runs (4 k-points, cell with vacuum): from 97 s (36 atoms) to 8.1 min (72 atoms) on 16 vCPUs (AMD EPYC), summing to 12 min.", "Together these used 11 vCPU-hours.", "These runs were for 3 cuts of its faces together."]}}